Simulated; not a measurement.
{"formula": "C10H14NO5P", "space_group": "P2_1", "property": "relaxed structure and formation energy", "method": {"name": "r²SCAN+rVV10", "program": "dft", "known_error": "On molecular and organic crystals with hydrogen in our tests, none with a Hubbard U, it put 14 formation energies 0.1 eV per atom below their measured enthalpies, and made volumes 5% too small, on average. Its competing phases and elements may have used any of our builds. Put on one zero, their energies agreed within 0.13 meV per atom in nine of ten, but about one magnetic run in fifty ended in another state."}, "notes": ["The hull is built from a list of measured and predicted phases of these elements, in the same method. Most of those were relaxed by a learned potential and then loosely by DFT, which in a few left the potential's cell as it was.", "The formation energy leaves out zero-point energy, which matters with so much hydrogen, and in our tests those of compounds rich in N–H bonds lay 0.06 to 0.19 eV per atom below their measured enthalpies.", "The cohesive energy is relative to free atoms, and not to free molecules.", "An organic compound can lie far above the hull and still keep, since its bonds change only over high barriers.", "The groups are judged by their atoms' distances, and leave out bonds to metals.", "A label such as C1 counts that element's sites, in the structure's order.", "The formation energy is relative to graphite, H₂ molecules, black P (measured enthalpies usually start from red P or else from white P, which lies higher), O₂ molecules and N₂ molecules.", "Our list of phases has no other structure of this formula, so none was compared.", "In a crystal of molecules, the gap in r²SCAN+rVV10 was typically 35 to 45% narrower than by G₀W₀ in our tests."], "structure": {"cell": {"a": 4.792, "b": 5.177, "c": 22.731, "beta": 94.37}, "sites": [["C", "2a", 0.0423, -0.0528, 0.0928], ["C", "2a", 0.0031, 0.8812, 0.151], ["C", "2a", 0.0285, 0.634, 0.3493], ["C", "2a", 0.1172, 0.3313, 0.9535], ["C", "2a", 0.1268, 0.3239, 0.2724], ["C", "2a", 0.2009, 0.1989, 0.8377], ["C", "2a", 0.2065, 0.3261, 0.6438], ["C", "2a", 0.1816, 0, 0.2007], ["C", "2a", 0.3195, 0.1496, 0.9421], ["C", "2a", 0.3617, 0.0845, 0.884], ["H", "2a", 0.2021, 0.0874, 0.0838], ["H", "2a", 0.0815, 0.3828, 0.9986], ["H", "2a", 0.1341, 0.4805, 0.6139], ["H", "2a", 0.2351, 0.147, 0.7926], ["H", "2a", 0.1935, 0.7621, 0.4949], ["H", "2a", 0.2119, 0.7326, 0.3343], ["H", "2a", 0.2759, 0.4096, 0.6865], ["H", "2a", 0.262, 0.8871, 0.6997], ["H", "2a", 0.2907, 0.8521, 0.2282], ["H", "2a", 0.3378, 0.1304, 0.1849], ["H", "2a", 0.3832, 0.2335, 0.6251], ["H", "2a", 0.4442, 0.0594, 0.9783], ["H", "2a", 0.5211, 0.9451, 0.8746], ["H", "2a", 0.5571, 0.318, 0.4202], ["P", "2a", 0.1344, 0.4842, 0.4201], ["O", "2a", 0.0003, 0.1416, 0.2375], ["O", "2a", 0.1177, 0.8644, 0.5553], ["O", "2a", 0.2856, 0.6934, 0.4596], ["O", "2a", 0.3581, 0.2762, 0.4076], ["O", "2a", 0.3741, 0.3832, 0.2715], ["N", "2a", 0.0555, 0.9339, 0.693]], "relaxed_in": "r²SCAN+rVV10", "before_relaxation": {"source": "a measured one from the Crystallography Open Database", "space_group": "P2_1", "cell": {"a": 4.845, "b": 5.517, "c": 23.033, "beta": 93.62}, "sites": [["C", "2a", 0.0079, 0, 0.0961], ["C", "2a", 0.0147, 0.9256, 0.1519], ["C", "2a", 0.0418, 0.5957, 0.3532], ["C", "2a", 0.1363, 0.3927, 0.947], ["C", "2a", 0.1413, 0.3193, 0.2746], ["C", "2a", 0.1506, 0.2342, 0.8366], ["C", "2a", 0.176, 0.2906, 0.6407], ["C", "2a", 0.1891, 0.0421, 0.1981], ["C", "2a", 0.2975, 0.2151, 0.9364], ["C", "2a", 0.3073, 0.1254, 0.8815], ["H", "2a", 0.1057, 0.1466, 0.0882], ["H", "2a", 0.1088, 0.4464, 0.9859], ["H", "2a", 0.1134, 0.4076, 0.612], ["H", "2a", 0.1671, 0.1788, 0.7975], ["H", "2a", 0.172, 0.6755, 0.4876], ["H", "2a", 0.2015, 0.6797, 0.3408], ["H", "2a", 0.2109, 0.3701, 0.6775], ["H", "2a", 0.2301, 0.8662, 0.6938], ["H", "2a", 0.2922, 0.9207, 0.2201], ["H", "2a", 0.3147, 0.1544, 0.182], ["H", "2a", 0.3432, 0.2161, 0.6293], ["H", "2a", 0.4147, 0.1534, 0.9682], ["H", "2a", 0.4163, 0.9834, 0.8753], ["H", "2a", 0.4672, 0.31, 0.3925], ["P", "2a", 0.1266, 0.4408, 0.4225], ["O", "2a", 0.0129, 0.1637, 0.2373], ["O", "2a", 0.1247, 0.8339, 0.5552], ["O", "2a", 0.2731, 0.6362, 0.4619], ["O", "2a", 0.3467, 0.2503, 0.4115], ["O", "2a", 0.3823, 0.3685, 0.2756], ["N", "2a", 0.041, 0.9191, 0.6906]]}}, "values": {"formation_energy_eV_per_atom": -0.499, "energy_above_hull_meV_per_atom": 168, "cohesive_energy_eV_per_atom": 4.77, "band_gap_eV": 3.9, "gap_is_direct": false, "least_direct_gap_eV": 4.18, "density_g_per_cm3": 1.53, "volume_Å3_per_atom": 9.07, "magnetic_order": "none", "covalent_groups_of_non_metals_per_formula_unit": {"C10H14NO5P": 1}, "dimensions_of_bonding": 0, "is_polar": true, "nearest_neighbours_Å": {"H–O": 1.0, "H–N": 1.02, "C–H": 1.08, "C–O": 1.23, "C–C": 1.39, "P–O": 1.5}, "neighbours": {"C1, C4, C6, C9 and C10": "1 H at 1.08 to 1.09 Å and 2 C at 1.39 to 1.40 Å (C–C–C 120 to 121°)", "C2": "3 C (1 at 1.39, 1 at 1.40 and 1 at 1.50 Å)", "C3": "1 H at 1.09 Å, 1 N at 1.45 Å, 1 C at 1.52 Å (N–C–C 111°) and 1 P at 1.82 Å", "C5": "2 O at 1.23 and 1.35 Å and 1 N at 1.34 Å", "C7": "3 H at 1.09 Å and 1 C at 1.52 Å", "C8": "2 H at 1.09 and 1.10 Å (108° apart), 1 O at 1.45 Å and 1 C at 1.50 Å (O–C–C 108°)", "H1, H2, H3, H4, H6, H7, H9, H10, H11, H12 and H13": "1 C at 1.08 to 1.10 Å", "H5 and H14": "1 O at 1.00 to 1.01 Å, facing 1 O at 1.54 to 1.63 Å (O–H···O 168 to 175°)", "H8": "1 N at 1.02 Å, facing 1 O at 1.82 Å (N–H···O 162°)", "P": "3 O (1 at 1.50, 1 at 1.55 and 1 at 1.56 Å) and 1 C at 1.82 Å", "O1": "2 C at 1.35 and 1.45 Å (116° apart)", "O2": "1 P at 1.50 Å", "O3 and O4": "1 H at 1.00 to 1.01 Å and 1 P at 1.55 to 1.56 Å", "O5": "1 C at 1.23 Å", "N": "1 H at 1.02 Å and 2 C at 1.34 and 1.45 Å (C–N–C 122°)"}, "lowest_mixture_of_other_formulas": [{"formula": "NH4H2PO4", "space_group": "Fdd2", "share_of_atoms": 0.387, "formation_energy_eV_per_atom": -1.296, "structure_is_from": "the Materials Project"}, {"formula": "C", "share_of_atoms": 0.274}, {"formula": "CH4", "space_group": "I-43m", "share_of_atoms": 0.242, "formation_energy_eV_per_atom": -0.258, "structure_is_from": "the Materials Project"}, {"formula": "H2O", "space_group": "R-3", "share_of_atoms": 0.097, "formation_energy_eV_per_atom": -1.067, "structure_is_from": "the Materials Project"}], "energy_above_that_mixture_meV_per_atom": 168}, "measured": ["Measured at 296 K: a = 4.845 Å, b = 5.517 Å, c = 23.033 Å and β = 93.62° (Acta Crystallographica C, 1995; COD 2004158). The relaxed volume is 8.5% smaller. In the measured cell, the relaxed fractional coordinates put the farthest atom 0.75 Å from its measured place. One C atom's 3 nearest C in the measured crystal lie at a mean of 1.39 Å, and in the relaxed one the same atoms lie at a mean of 1.43 Å. Either the calculation or the measurement may be at fault, since published coordinates are often much less sure than the cell."], "notes_on_the_results": {"notes": ["DFT reaches this structure both by itself and after a learned potential has taken the relaxation's first steps. No distortion of lower symmetry was looked for, except any that an order of spins or orbitals brings, so the crystal may be unstable against one.", "Its volume ends 8% smaller and its cell's b ends 6% shorter than in the measured structure from which it began. The calculation leaves out thermal and zero-point expansion.", "The strongest bonds, judged by their lengths, form separate C₁₀H₁₄PO₅N groups, and the shortest contact between those is H–O at 1.54 Å. Between atoms other than H it is O–O at 2.54 Å.", "No moments survive from a start with parallel spins.", "The band gap is indirect, from the zone-boundary point k = (0.5, 0.5, −0.5) to Γ. The least direct gap lies at Γ. Here k is in the reciprocal axes of the conventional cell."]}, "run_times": {"relaxation_and_ground_state": ["The learned potential PET-MAD, first guess at the structure, which DFT may not use (62 atoms): 47 s on 4 vCPUs (AMD EPYC).", "r²SCAN+rVV10 single point, 2 runs (62 atoms, 18 k-points, spin-polarised): 15 to 16 s each on 16 vCPUs (AMD EPYC).", "r²SCAN+rVV10 relaxation, 5 runs (62 atoms): from 12 s (25 k-points, 2 steps) to 47 s (18 k-points, 17 steps) on 16 vCPUs (AMD EPYC), summing to 2.5 min.", "r²SCAN+rVV10 single point with band energies, 2 runs (62 atoms, 25 k-points): 20 s (bands at 21 k-points) and 52 s (bands at 56 k-points) on 16 vCPUs.", "Together these used 70 vCPU-minutes."]}}